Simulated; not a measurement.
{"formula": "Tm2NiSn6", "space_group": "Cmmm", "property": "electron–phonon coupling and superconductivity", "method": {"name": "Harmonic phonons and their coupling to the electrons by linear response in r²SCAN, without spin–orbit coupling, and then the isotropic Eliashberg equations, with an assumed μ* of 0.13, the conventional value (arXiv:cond-mat/9604124), which we take at the phonons' root mean square energy", "program": "our DFT code", "known_error": "In our tests on 39 superconductors it gave 0.3 to 5.5 times the measured transition temperature, and typically 1.3 times, on 20 its λ was typically 1.5 times the value inferred from experiment, and a few metals that hardly superconduct, or don't, got transitions of up to 12 K, but no crystal in those tests has 4f moments."}, "notes": ["The mesh of phonons stands for a supercell 13 Å wide. The electrons' smearing of 0.4 eV, with which the phonons were calculated, can hide a weak charge-density wave. For the sums over the Fermi surface, the phonons and their coupling were interpolated onto a much denser mesh.", "The 4f moments of Tm, which would break the pairs and could remove any transition, are left out.", "A transition temperature of zero means that none was found down to 0.1 K.", "The remaining notes are on the crystal's structure and ground state.", "Tm is calculated as trivalent, with its 4f electrons held in the core, so their moment and levels are left out. Its PAW file is pslibrary's, regenerated with an added f projector that was set by agreement with VASP.", "The ground state's values with spin–orbit coupling are our DFT code's without it, plus the changes that VASP finds in r²SCAN, since our DFT code can't add it with our PAW files that hold 4f electrons in the core."], "caution": "Some of these results are doubtful; see the notes after them.", "structure": {"cell": {"a": 4.307, "b": 22.588, "c": 4.363}, "sites": [["Tm", "4i", 0, 0.1765, 0], ["Ni", "2c", 0.5, 0, 0.5], ["Sn", "4i", 0, 0.4309, 0], ["Sn", "4j", 0, 0.0699, 0.5], ["Sn", "4j", 0, 0.2942, 0.5]], "relaxed_in": "r²SCAN", "starting_structure": "a calculated one from the Materials Project"}, "values": {"electron_phonon_coupling_lambda": 0.31, "lambda_by_the_element_that_moves": {"Tm": 0.07, "Ni": 0.02, "Sn": 0.21}, "three_lowest_branches_share_of_lambda_percent": 14, "most_strongly_coupled_share_of_the_zone_that_gives_half_of_lambda_percent": 41, "superconducting_temperature_without_4f_moments_K": 0.0, "superconducting_temperature_at_other_mu_star_without_4f_moments_K": {"0.10": 0, "0.16": 0}, "superconducting_temperature_anisotropic_without_4f_moments_K": 0.0, "sommerfeld_coefficient_with_phonon_enhancement_mJ_per_K2_per_mol_of_formula_units": 8.4, "states_of_both_spins_at_fermi_level_per_eV_per_atom": 0.3, "plasma_energy_eV": 4.7, "root_mean_square_fermi_speed_1e6_m_per_s": 0.81, "coupling_weighted_logarithmic_mean_phonon_energy_meV": 12, "coupling_weighted_root_mean_square_phonon_energy_meV": 14, "lambda_times_mean_square_phonon_energy_meV2": 57, "phonon_energy_below_which_half_of_lambda_lies_meV": 13, "highest_phonon_energy_meV": 25}, "ground_state": {"method": "r²SCAN", "program": "our DFT code", "energy_above_hull_meV_per_atom": 0, "magnetic_order_without_4f_moments": "none"}, "notes_on_the_results": {"notes": ["With an eighth of the points on the mesh for the Fermi surface, λ comes out 2% lower. The full mesh's density of states is within 3% of the converged one. The phonons' own mesh wasn't refined. The phonons were calculated directly at none of the wavevectors that would double the primitive cell, so an instability there could be missed."]}, "run_times": {"this_property": ["Our DFT code, r²SCAN single point, 2 runs (9 atoms): 18 s (60 k-points) and 27 s (480 k-points) on 4 vCPUs (Intel Xeon).", "Our DFT code, r²SCAN relaxation (9 atoms, 243 k-points, 2 steps): 14 s on 16 vCPUs (Intel Xeon).", "Our DFT code, r²SCAN DFPT electron–phonon coupling with its ground state, Boltzmann resistivity and Eliashberg equations (9 atoms, 243 k-points, 9-point q-mesh, 4,608-point fine k- and q-mesh): 82 min on 60 vCPUs (Intel Xeon).", "Together these used 82 vCPU-hours."]}}